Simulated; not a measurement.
{"formula": "SnS2", "space_group": "P-3m1", "property": "relaxed structure and ground state", "method": {"name": "r²SCAN+D4", "program": "dft", "in_general": "The crystal is relaxed with density functional theory in a plane-wave PAW code, using r²SCAN+D4, with spin. That is r²SCAN, a meta-GGA functional, with the D4 correction for dispersion forces. DFT starts from a learned potential's guess (PET-MAD or PET-OMat) where that lies near the starting structure, and from the starting structure too where the guess goes far. A few collinear magnetic orders are tried wherever a moment survives, and the relaxation keeps the starting symmetry unless such an order lowers it. All this is at 0 K, for perfectly ordered crystals, without zero-point energy, spin–orbit coupling or a Hubbard U. D4 adds an attraction between pairs of atoms, whose strength goes by their elements, their numbers of neighbours and their estimated charges, and a term for triples. For many elements the pairs' strength can change abruptly with the number of neighbours, which put steps of up to 40 meV per atom in the energies of their measured crystals as we scaled the cells. Such steps turned up with Be, Na, Mg, K, Ca, Cr, Mn, Fe, Co, Ni, Rb, Sr, Tc, Ru, Pd, In, Sn, Cs, Ba, Eu, Re, Os, Tl and Pb, though seldom with some of them. Smaller ones, of up to about 7 meV per atom, also turned up with some of the other elements, most often Mo and W."}, "notes": ["The dispersion term of r²SCAN+D4 can change abruptly with an atom's number of neighbours. As we scaled measured crystals' cells, this put steps of up to 7 meV per atom in the energies of some with Sn. We didn't check this crystal or its elements' references for such a step. One could make its cell and energy wrong."], "structure": {"cell": {"a": 3.663, "c": 6.008}, "sites": [["Sn", "1a", 0, 0, 0], ["S", "2d", "1/3", "2/3", 0.2434]], "relaxed_in": "r²SCAN+D4", "starting_structure": "a measured one from the Crystallography Open Database", "before_relaxation": {"space_group": "P-3m1", "cell": {"a": 3.646, "c": 5.893}, "sites": [["Sn", "1a", 0, 0, 0], ["S", "2d", "1/3", "2/3", 0.2473]]}}, "values": {"volume_Å3_per_atom": 23.26, "density_g_per_cm3": 4.35, "formation_energy_eV_per_atom": -0.514, "band_gap_eV": 1.79, "least_direct_gap_eV": 2.23, "magnetic_order": "none"}, "measured": ["Measured at 294 K: a = 3.646 Å and c = 5.893 Å (Dalton transactions, 2016; COD 7038079). The relaxed volume is 2.9% larger. In the measured cell, the relaxed fractional coordinates put every atom within 0.03 Å of its measured place."], "notes_on_the_results": {"notes": ["Relaxed SnS₂: space group P-3m1, 3 atoms in the primitive cell, 23.26 Å³ per atom, 4.35 g/cm³", "Neighbours: Sn has 6 S at 2.57 Å [SnS₆ octahedron]. S has 3 Sn at 2.57 Å. The shortest Sn–Sn distance is 3.66 Å.", "The strongest bonds, judged by their lengths, form layers, and the shortest contact between those is S–S at 3.74 Å.", "Formation energy: −0.514 eV per atom, from grey Sn (space group Fd-3m) and orthorhombic S₈ (space group Fddd).", "Magnetism: no moments survive from a start with parallel spins.", "Band gap (r²SCAN+D4): 1.79 eV, indirect, from a point near k = (0.09, 0.09, 0) to a point near k = (0, 0.47, 0.31). The least direct gap is 2.23 eV, at a point near k = (0, 0.45, 0.24). Here k is in the reciprocal axes of the conventional cell."]}, "run_times": {"this_calculation": ["The learned potential PET-MAD, first guess at the structure, which DFT may not use (3 atoms): 9 s on 4 vCPUs (Intel Xeon).", "r²SCAN+D4 single point (3 atoms, 144 k-points, spin-polarised): 16 s on 4 vCPUs (Intel Xeon).", "r²SCAN+D4 relaxation, 2 runs (3 atoms): 5 s (144 k-points, 7 steps) and 8 s (600 k-points, 5 steps) on 4 vCPUs (Intel Xeon).", "r²SCAN+D4 single point with band energies, 2 runs (3 atoms, 196 k-points): 2 s (bands at 127 k-points) and 2 s (bands at 32 k-points) on 4 vCPUs (Intel Xeon).", "Together these used 2.8 vCPU-minutes."]}}